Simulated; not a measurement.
{"formula": "Sr4AgF10", "space_group": "R-3m", "property": "orbital make-up of the electronic states", "method": {"name": "r²SCAN, with Löwdin's projections of the states", "program": "our DFT code", "known_error": "In our tests on 61 crystals, our DFT code and VASP agreed within 0.05 eV on a centre and 1 point on a share nine times in ten, but another choice of orbitals often changes a share by 10 to 60% of itself, and typically moves a centre by 0.1 eV, or by 0.3 for an early metal's d and 0.7 for a metal's p."}, "notes": ["Our DFT code projects the states on free atoms' orbitals, made orthogonal by Löwdin's method, and our own script averages over energy, so counts and shares are approximate.", "A shell's centre is the mean energy of the middle 80% of its filled states, over all its element's atoms, and its marks are the means around their 10% and 90% points. Its count includes its share of the bonds, so a formally empty shell has one too.", "What a shell has below the lowest energy that is counted, as in the 2s bands of N, O and F, is left out, so its count can be short.", "Energies are from the valence-band top, and states are counted down to −12 eV. A shell may have gaps between its marks, so its centre is a mean and needn't be a level. Weight in a distant band can pull a mark far out, and the centre too.", "The shares of the highest filled and the lowest empty state are means over any states that are degenerate with them. Those within 0.3 eV can differ, since a flatter band nearby can outweigh that state.", "The rest of the states lies in shells that aren't named, such as most elements' outer s, or in no orbital, as between the atoms. Most metals' empty p shells aren't projected on, so their neighbours' counts and shares take in part of that weight.", "The empty d shell of Sr is projected on for the shares, and not for the counts.", "The d shell of Sr is wide enough to take in part of the neighbours' states, so its weight in the filled states can be too high.", "The remaining notes are on the crystal's structure and ground state.", "r²SCAN can choose the wrong magnetic order, or give one to a crystal that really has none."], "caution": "The crystal's structure or ground state is in some doubt; see the notes after the results.", "values": {"filled_shells": {"Ag 4d": {"electrons_per_atom": 9.3, "centre_eV": -2.45, "lower_mark_eV": -4.7, "upper_mark_eV": -0.6}, "F 2p": {"electrons_per_atom": 5.8, "centre_eV": -3.16, "lower_mark_eV": -4.2, "upper_mark_eV": -1.9}}, "shares_within_0.3_eV_of_the_valence_band_top_percent": {"F 2p": 52, "Ag 4d": 46, "Sr 4d": 1, "the rest": 1}, "shares_within_0.3_eV_of_the_conduction_band_bottom_percent": {"Ag 4d": 63, "F 2p": 32, "Sr 4d": 1, "the rest": 3}, "shares_of_the_highest_filled_state_percent": {"Ag 4d": 54, "F 2p": 45, "Sr 4d": 1, "the rest": 1}, "shares_of_the_lowest_empty_state_percent": {"Ag 4d": 67, "F 2p": 26, "Sr 4d": 2, "the rest": 5}, "other_spins_edge_below_the_valence_band_top_eV": 0.38, "other_spins_edge_above_the_conduction_band_bottom_eV": 4.55, "top_and_bottom_have_opposite_spins": false}, "structure": {"cell": {"a": 4.109, "c": 47.955}, "sites": [["Ag", "3a", 0, 0, 0], ["Sr", "6c", 0, 0, 0.2014], ["Sr", "6c", 0, 0, 0.3954], ["F", "6c", 0, 0, 0.0443], ["F", "6c", 0, 0, 0.1492], ["F", "6c", 0, 0, 0.2538], ["F", "6c", 0, 0, 0.3462], ["F", "6c", 0, 0, 0.4481]], "relaxed_in": "r²SCAN", "starting_structure": "a calculated one from the Alexandria database"}, "ground_state": {"method": "r²SCAN", "program": "our DFT code", "energy_above_hull_meV_per_atom": 47, "magnetic_order": "ferromagnetic", "kind_of_order_is_decided_in_this_method": false}, "notes_on_the_results": {"notes": ["The remaining notes are on the crystal's structure and ground state.", "The magnetic order is undecided, since the lowest states are too close to rank with confidence.", "Without a U, the gap in r²SCAN of a compound with moments on an open d shell can be several times too narrow."]}, "run_times": {"this_property": ["Our DFT code, r²SCAN single point with density of states, 2 runs (15 atoms, 8×8×8 k-mesh, 16×16×16 k-mesh for the density of states, spin-polarised): 75 to 95 s each on 16 vCPUs (AMD EPYC).", "Of these, the runs added for the analysis of the shells (methods run: r²SCAN) used 20 vCPU-minutes.", "Of these, the runs added for the analysis of the band edges (methods run: r²SCAN) used 25 vCPU-minutes.", "A calculation may also rest on runs that weren't added for it."]}}